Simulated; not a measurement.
{"formula": "Na3LiCe2O6", "space_group": "C2/m", "property": "refractive index and optical absorption", "method": {"name": "r²SCAN by independent particles, moved to HSE06's gap, without excitons, local fields, phonons or spin–orbit coupling", "program": "dft", "known_error": "In our tests on 54 crystals with direct gaps over 1.2 eV, it missed the refractive index measured below the gap by 3% on average, while Abbe numbers were about a quarter too high, and absorption near the edge was often only half the measured."}, "notes": ["r²SCAN misplaces the f levels of Ce, so the transitions from or to them are unreliable.", "The onsets share the error of HSE06's gap. In our three tests on gaps that end in an empty f level, HSE06 without spin–orbit coupling lay 0 to 1.1 eV above the measured optical gap.", "Coordinates of k are in the reciprocal axes of the conventional cell.", "The remaining notes are on the crystal's structure and ground state.", "The gap in r²SCAN is typically 20 to 30% too narrow, by our tests."], "caution": "Some of these results are doubtful; see the notes after them.", "values": {"refractive_index_at_long_wavelengths": 1.88, "electronic_permittivity": 3.54, "refractive_index_at_589_nm": 1.93, "refractive_index_at_589_nm_by_polarisation": {"perpendicular to the ab plane": 1.84, "along b": 1.97, "along a": 1.98}, "birefringence_at_long_wavelengths": 0.127, "birefringence_at_589_nm": 0.143, "abbe_number": 27, "onset_of_direct_absorption_at_1_per_μm_eV": 4.59, "onset_above_band_gap_eV": 0.27, "onset_of_direct_absorption_at_10_per_μm_eV": 4.76, "direct_absorption_at_589_nm_per_μm": 0, "efficiency_of_an_ideal_solar_cell_0.5_μm_thick_by_direct_absorption_percent": 0.0}, "structure": {"cell": {"a": 5.924, "b": 10.239, "c": 5.782, "beta": 109.83}, "sites": [["Na", "2a", 0, 0, 0], ["Na", "4g", 0, 0.3456, 0], ["Li", "2d", 0, 0.5, 0.5], ["Ce", "4h", 0, 0.1674, 0.5], ["O", "4i", 0.222, 0, 0.7193], ["O", "8j", 0.2481, 0.3245, 0.7171]], "relaxed_in": "r²SCAN", "starting_structure": "a calculated one from the Alexandria database"}, "ground_state": {"method": "r²SCAN", "program": "dft", "energy_above_hull_meV_per_atom": 40, "magnetic_order": "none"}, "notes_on_the_results": {"notes": ["Every transition is moved up by 1.72 eV, which makes the least direct gap 4.32 eV, as in HSE06. That is also its band gap.", "The transition across r²SCAN's least direct gap, at the zone-boundary point k = (0, 0, 0.5), is forbidden or nearly so: its Kane energy 2|p|²/m is under 0.01 eV. The first transition at that point whose mean Kane energy is 1 eV or more lies 1.94 eV higher.", "The polarisations' onsets lie close together: their spread, from where one reaches 1 per μm to where all do, is 0.06 eV.", "Up to 11 eV, the mean ε₂, smoothed by 0.1 eV, has peaks of 3.0 at 5.3 eV, 4.6 at 6.6 eV and 4.2 at 10.3 eV.", "Spin–orbit coupling, which is left out, narrows the band gap by 0.08 eV, and may move the onsets by as much."]}, "run_times": {"this_property": ["HSE06 single point with band energies (12 atoms, 4×4×4 k-mesh, bands at 4 k-points): 80 s on 16 vCPUs (Intel Xeon).", "r²SCAN single point with independent-particle optics (12 atoms, 5×5×5 k-mesh, 106 bands, k·p interpolation between the k-points): 61 s on 4 vCPUs (Intel Xeon).", "r²SCAN single point with independent-particle optics (12 atoms, 5×5×5 k-mesh, 1 k-point for the optics, 44 empty bands): 26 s on 4 vCPUs (Intel Xeon).", "Together these used 27 vCPU-minutes."]}}